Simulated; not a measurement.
{"formula": "Fe8Co2Rh", "space_group": "C2/m", "property": "relaxed structure and formation energy", "method": {"name": "r²SCAN", "program": "dft", "known_error": "On magnetic metals in our tests, it missed measured formation enthalpies by 0.08 eV per atom and volumes by 2% on average. Its competing phases and elements may have used any of our builds. Put on one zero, their energies agreed within 0.13 meV per atom in nine of ten, but about one magnetic run in fifty ended in another state."}, "notes": ["A learned potential took the relaxation's first steps, and DFT finished it. No distortion of lower symmetry was looked for, except any that an order of spins or orbitals brings, so the crystal may be unstable against one.", "The hull is built from a list of measured and predicted phases of these elements, in the same method. Most of those were relaxed by a learned potential and then loosely by DFT, which in a few left the potential's cell as it was.", "In our tests the cohesive energies of 22 transition metals missed by 0.4 eV per atom on average, and a compound carries its elements' errors in proportion.", "The states at the Fermi level are averaged over about 0.1 eV.", "A label such as Fe1 counts that element's sites, in the structure's order.", "The formation energy is relative to ferromagnetic bcc Fe, ferromagnetic fcc Co (lower in r²SCAN than its usual form) and fcc Rh.", "Our list of phases has no other structure of this formula, so none was compared.", "r²SCAN puts the magnetic metals Cr, Fe and Co too low in energy beside many of their compounds, so one that has been made can seem unstable, most of all where that element is among its competing phases. In our tests, the formation energies of CoSb, Co₂P, Zr₂Co, HfCo₂, FeGe, FeSi and Cr₃Si lay about 0.1 to 0.2 eV per atom above measured ones, but those of Pt's alloys with Cr or Fe (CrPt₃, FePt, FePt₃ and Fe₃Pt) lay about as far below.", "The calculation leaves out spin–orbit coupling, which is strong on Rh, and can change or remove the moments, and with them the order and any gap.", "r²SCAN can give a metal moments that are too large, or that the real one lacks, and can choose the wrong order."], "values": {"formation_energy_eV_per_atom": -0.129, "energy_above_hull_meV_per_atom": 24, "cohesive_energy_eV_per_atom": 4.88, "band_gap_eV": 0.0, "states_at_fermi_level_per_eV_per_atom": 0.34, "unenhanced_sommerfeld_coefficient_mJ_per_K2_per_mol_of_atoms": 0.8, "density_g_per_cm3": 8.48, "volume_Å3_per_atom": 11.89, "magnetic_order": "ferromagnetic", "kind_of_order_is_decided_in_this_method": true, "net_moment_μB_per_formula_unit": 26.7, "dimensions_of_bonding": 3, "is_polar": false, "nearest_neighbours_Å": {"Fe–Co": 2.43, "Fe–Fe": 2.46, "Fe–Rh": 2.53}, "neighbours": {"Fe1": "3 Co (2 at 2.46 and 1 at 2.84 Å), 10 Fe (6 at 2.46 to 2.52 and 4 at 2.83 to 2.95 Å) and 1 Rh at 2.89 Å", "Fe2": "3 Co (2 at 2.46 and 1 at 2.92 Å), 10 Fe at 2.48 to 2.87 Å and 1 Rh at 2.92 Å", "Fe3": "3 Co (2 at 2.43 and 1 at 2.83 Å), 9 Fe at 2.50 to 2.97 Å and 2 Rh at 2.55 Å", "Fe4": "11 Fe at 2.46 to 2.97 Å, 2 Rh at 2.53 Å and 1 Co at 2.85 Å", "Co": "10 Fe (6 at 2.43 to 2.46 and 4 at 2.83 to 2.92 Å) and 4 Co (2 at 2.47 and 2 at 2.87 Å)", "Rh": "12 Fe (8 at 2.53 to 2.55 and 4 at 2.89 to 2.92 Å) and 2 Rh at 2.87 Å"}, "lowest_mixture_of_other_formulas": [{"formula": "Fe5Co2", "space_group": "R-3m", "share_of_atoms": 0.636, "formation_energy_eV_per_atom": -0.146, "structure_is_from": "Alexandria"}, {"formula": "Fe3Rh", "space_group": "P4/mmm", "share_of_atoms": 0.364, "formation_energy_eV_per_atom": -0.165, "structure_is_from": "Alexandria"}], "energy_above_that_mixture_meV_per_atom": 24}, "structure": {"cell": {"a": 14.678, "b": 2.871, "c": 6.438, "beta": 105.36}, "sites": [["Fe", "4i", 0.0937, 0, 0.4561], ["Fe", "4i", 0.1834, 0, 0.903], ["Fe", "4i", 0.3586, 0, 0.8143], ["Fe", "4i", 0.4537, 0, 0.28], ["Co", "4i", 0.2726, 0, 0.3657], ["Rh", "2a", 0, 0, 0]], "relaxed_in": "r²SCAN", "before_relaxation": {"source": "a calculated one from the Alexandria database", "space_group": "C2/m", "cell": {"a": 14.738, "b": 2.876, "c": 6.452, "beta": 105.48}, "sites": [["Fe", "4i", 0.0925, 0, 0.4538], ["Fe", "4i", 0.1829, 0, 0.9057], ["Fe", "4i", 0.3577, 0, 0.8119], ["Fe", "4i", 0.4529, 0, 0.2815], ["Co", "4i", 0.2736, 0, 0.365], ["Rh", "2a", 0, 0, 0]]}}, "run_times": {"relaxation_and_ground_state": ["The learned potential PET-OMat, first guess at the structure, which DFT may not use (11 atoms): 8 s on 4 vCPUs (AMD EPYC).", "r²SCAN single point, 2 runs (11 atoms): 16 s (80 k-points, spin-polarised) and 21 s (405 k-points, light settings) on 4 vCPUs (AMD EPYC).", "r²SCAN single point, 53 runs (spin-polarised): from 11 s (11 atoms, 405 k-points, light settings) to 55 s (22 atoms, 225 k-points, light settings) on 16 vCPUs, summing to 20 min.", "r²SCAN relaxation, 4 runs (spin-polarised): from 30 s (11 atoms, 360 k-points, 6 steps) to 67 s (22 atoms, 160 k-points, 6 steps) on 16 vCPUs (AMD EPYC), summing to 3.2 min.", "r²SCAN single point with band energies, 2 runs (11 atoms, 756 k-points, spin-polarised): 31 s (bands at 238 k-points) and 40 s (bands at 239 k-points) on 16 vCPUs (AMD EPYC).", "Together these used 6.7 vCPU-hours."]}}